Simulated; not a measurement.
{"formula": "Cu4CdZnSn2S8", "space_group": "P-42m", "property": "point defect", "of": {"defect": "Cd vacancy"}, "method": {"name": "HSE06 supercell at one k-point, with the atoms held where r²SCAN left them after a search in PBEsol, and corrected for its size", "program": "VASP 6.6.1, with our DFT code for the band gap and the permittivities, and pydefect 0.10.1 for the correction"}, "notes": ["Charges from +2 to −2 were calculated, in a supercell of 64 atoms whose images lie 11.0 Å apart. There, at one mean-value k-point, away from Γ, VASP relaxed 16 defect structures with PBEsol, and then, with r²SCAN, the best at each charge that the defect held. A relaxation stops, often at its first step in the second functional, once it is predicted to gain under 4 meV more in the first or 8 meV in the second, and that gain is counted. One that runs out of steps may have up to 50 meV left. The size correction (after Kumagai and Oba) uses a static permittivity of 11.0 to 11.5 by axis, from our DFT code's perturbation theory with r²SCAN. That functional gives this crystal a direct gap of only 0.31 eV, so the permittivity is a rough one, from a coarse k-mesh that avoids the points of high symmetry.", "At a charge of 0 or above, the vacancy's holes can bond the anions around it in many ways. So further starting structures brought those anions together, or moved one towards the empty site. The most promising new structures, if any, were also relaxed in r²SCAN, and count where it finds them clearly lower. A still lower one isn't ruled out.", "The remaining notes are on the crystal's structure and ground state.", "r²SCAN puts Cu's and Ag's filled d levels too high, so such a compound's gap is typically 0.6 to 1.1 eV too narrow, and can close."], "caution": "Some of these results are doubtful; see the notes after them.", "values": {"host_band_gap_eV": 1.14, "stable_charges": [0, -1, -2], "further_charges_may_be_stable": true, "transition_levels": [{"charges": "0/-1", "above_valence_band_eV": null, "below_conduction_band_eV": null}, {"charges": "-1/-2", "above_valence_band_eV": null, "below_conduction_band_eV": null}]}, "structure": {"cell": {"a": 5.488, "c": 10.894}, "sites": [["Cu", "4m", 0, 0.5, 0.256], ["Cd", "1a", 0, 0, 0], ["Zn", "1b", 0.5, 0.5, 0.5], ["Sn", "1c", 0, 0, 0.5], ["Sn", "1d", 0.5, 0.5, 0], ["S", "4n", 0.2569, 0.2569, 0.142], ["S", "4n", 0.2558, 0.2558, 0.6303]], "relaxed_in": "r²SCAN", "starting_structure": "a calculated one from the Materials Project"}, "ground_state": {"method": "r²SCAN", "program": "our DFT code", "energy_above_hull_meV_per_atom": 10, "magnetic_order": "none"}, "notes_on_the_results": {"notes": ["VASP then ran HSE06 on three of the defect's structures and on the perfect cell, with the atoms held. Those are the states that were stable in r²SCAN or might become so, and the hybrid hasn't tested any other charge. The valence-band top is the perfect cell's highest level, moved by r²SCAN's step from its k-point to the true top, and the gap of 1.1 eV is HSE06's by our DFT code. These values leave out spin–orbit coupling, which narrows the ground state's gap by 0.02 eV.", "A carrier is widely spread in the hybrid. In so small a cell its exchange with itself and the size correction then make its level too deep, so that isn't settled. In our tests such acceptors came out 0.15 to 0.35 eV deeper than measured.", "As the Fermi level rises through the gap, the defect's charge goes from 0 to −1, then −2. (0/−1) isn't settled: at a charge of 0, a further hole may well be held like the one before it, but this method can't show by how much. (−1/−2) isn't settled, and came out 0.46 eV above the valence-band top and 0.68 eV below the conduction-band bottom. It isn't known whether the defect can turn positive.", "Counting from the valence-band top, the study from r²SCAN's energies, in the same gap, has (0/−1) not settled; (−1/−2) not settled. Not all of that study's levels are settled.", "At a charge of −2, its 4 nearest S (at first 2.52 Å away) move about 0.2 Å inwards. At a charge of −1, with one unpaired electron, its 4 nearest S (at first 2.52 Å away) move about 0.2 Å inwards.", "At a charge of −1 a carrier has a wide orbital, which in so small a cell gains up to 0.10 eV too much by exchange with itself, so it may be bound that much less.", "These further numbers aren't settled. By HSE06's own states, at 0, −1 and −2, (0/−1) lies 0.06 eV inside the valence band. The energy of so spread a hole depends on the cell. At its one k-point, the perfect crystal's highest filled level lies 0.11 eV below the valence-band top, and the hole gains up to 0.10 eV by exchange with itself."], "on_the_method": {"known_error": "This sort of defect wasn't checked systematically, but donors' levels deeper than 0.1 eV were 0.3 eV from measured ones on average, and anion vacancies' 0.5 eV."}}, "run_times": {"this_property": ["Our DFT code, r²SCAN single point (16 atoms, 36 k-points): 11 s on 4 vCPUs (Intel Xeon).", "Our DFT code, HSE06 single point with band energies (16 atoms, 75 k-points, bands at 4 k-points): 4.2 min on 16 vCPUs (Intel Xeon).", "Our DFT code, r²SCAN single point with band energies (16 atoms, 64 k-points, bands at 4 k-points): 12 s on 4 vCPUs (Intel Xeon).", "Our DFT code, r²SCAN DFPT permittivity and Born charges with their ground state (16 atoms, 32 k-points): 3.0 min on 16 vCPUs (Intel Xeon).", "Our DFT code, r²SCAN DFPT Γ-point phonons with their ground state (16 atoms, 32 k-points): 17 min on 16 vCPUs (Intel Xeon).", "pydefect, finite-size charge corrections, 13 runs: 2 to 3 s each on 4 vCPUs, summing to 34 s.", "Its runs, timed or not, include those on the perfect crystal, and the semilocal search for the defect's structures."]}}